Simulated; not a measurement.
{"formula": "Y3GaOS", "space_group": "P2_1/m", "property": "optical response and colour of a metal", "method": {"name": "r²SCAN", "program": "dft", "known_error": "In our tests on 21 metals, its reflectance near 633 nm missed the measured one by 4 percentage points in the median, but by 19 to 28 in copper, TiN and AuAl₂, and in an earlier test by 38 in VN."}, "notes": ["The spectrum is that of independent particles, without local fields or spin–orbit coupling. The free electrons' damping isn't calculated, but taken as 0.1 eV. The transitions between bands are smeared by 0.1 eV, and their lifetimes, which would smooth peaks and dips, are left out.", "A reflectance is a flat surface's at normal incidence, and the colour is that of its mirror reflection in daylight. They and ε are means over polarisations. The film is free-standing and has that mean ε, and the sunlight is AM1.5G. The sphere is far smaller than the wavelength, and a value for a range is a mean over photon energy.", "The lowest plasmon is taken as the first energy at which ε₁ rises through zero with an ε₂ under 2, or under 5 if that zero is sharp. The strongest peak of energy loss can lie far higher. Over 8 eV ε₁ often grazes zero, so the plasmon can be many eV wide, and another zero could have counted. Its energy hasn't been tested against measurement."], "structure": {"cell": {"a": 8.464, "b": 3.845, "c": 8.648, "beta": 102.25}, "sites": [["Y", "2e", 0.084, 0.25, 0.327], ["Y", "2e", 0.3295, 0.25, 0.9903], ["Y", "2e", 0.6074, 0.25, 0.3575], ["Ga", "2e", 0.6727, 0.25, 0.7144], ["O", "2e", 0.5948, 0.25, 0.097], ["S", "2e", 0.1501, 0.25, 0.6589]], "relaxed_in": "r²SCAN", "starting_structure": "a calculated one from the Alexandria database"}, "values": {"unscreened_plasma_energy_of_free_electrons_eV": 2.47, "least_unscreened_plasma_energy_over_polarisations_eV": 1.55, "polarisation_of_plasmon_and_onset": "in the direction in which the crystal conducts best", "lowest_plasmon_eV": 14.28, "interband_onset_eV": null, "reflectance_percent": {"450 nm": 27, "550 nm": 41, "633 nm": 46, "650 nm": 46}, "permittivity_at_633_nm": {"ε1": 0.53, "ε2": 13}, "interband_ε2": {"0.5 eV": 16, "0.75 eV": 13, "1 eV": 15, "1.25 eV": 14, "1.5 eV": 12, "2 eV": 12, "3 eV": 5.9, "5 eV": 4.8}, "colour_CIELAB": {"L*": 70, "a*": 0, "b*": 16, "C*": 16}, "sunlight_absorbed_by_an_opaque_piece_percent": 58, "daylight_through_a_10_nm_film_percent": 44, "width_of_hyperbolic_range_eV": 0.0, "absorption_of_a_small_sphere_in_water_um2_per_um3": {"400 to 700 nm": 25, "700 to 1350 nm": 7.9}, "mean_interband_ε2_from_800_to_2500_nm": 14}, "ground_state": {"method": "r²SCAN", "program": "dft", "energy_above_hull_meV_per_atom": 88, "magnetic_order": "none"}, "notes_on_the_results": {"notes": ["The free electrons' plasma energy is 2.47 eV (3.0 along b, 2.7 at 49° from a and 1.6 at 37° from c). The plasmon is given for light polarised in the direction in which the crystal conducts best. That polarisation's ε₁ first rises through zero at 0.71 eV, but with an ε₂ of 13 that is too damped to count as a plasmon. The lowest zero that is sharp, or has little loss, is the plasmon at 14.28 eV.", "Up to 8 eV, the mean ε₂ of the transitions between bands has a local peak of 5.5 at 5.5 eV. For light polarised in the direction in which the crystal conducts best, the ε₂ of the transitions between bands is already over 1 at 0.3 eV, the lowest energy that is looked at, so no onset is given. A clear window, in which it stays under 1 just above the plasmon, is looked for only where the plasmon lies under 5 eV.", "At 633 nm, by axis, ε is −1.2 + 11i at 31° from c, −0.76 + 12i along b and 3.6 + 14i at 19° from a. Depending on the polarisation, the reflectance runs from 45 to 47%, a contrast of 3 points by the unrounded values.", "Between 0.5 and 5 eV, a small sphere of it in water absorbs with its most prominent peak at 2.64 eV, where its cross-section for each volume is 32 μm² per μm³ and ε is 0.07 + 4.9i for the polarisation that absorbs most. By 5 eV that cross-section has risen further, to 47. The sphere's plasmon needs ε₁ near −3.5 and a small ε₂.", "From 1.81 eV to 2.65 eV, ε₁ is negative for one polarisation and positive for another, and that is the widest of several such stretches. But to count as hyperbolic it has to be larger in size than ε₂ in both, and no such range is 0.05 eV wide. Within that stretch it comes nearest at 2.20 eV, where ε is −2.2 + 9.4i along b and 1.7 + 10i at 5° from a."]}, "run_times": {"this_property": ["r²SCAN single point with independent-particle optics (12 atoms, 224 k-points, 112-point k-mesh for the optics, 168 bands, k·p interpolation between the k-points): 74 s on 16 vCPUs (Intel Xeon)."]}}